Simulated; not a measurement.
{"formula": "La2CdPtO6", "space_group": "P2_1/c", "property": "relaxed structure and formation energy", "method": {"name": "r²SCAN", "program": "dft", "known_error": "On oxides and halides in our tests, it missed measured formation enthalpies by 0.07 eV per atom and volumes by 1% on average. Its competing phases and elements may have used any of our builds. Put on one zero, their energies agreed within 0.13 meV per atom in nine of ten, but about one magnetic run in fifty ended in another state."}, "notes": ["A learned potential took the relaxation's first steps, and DFT finished it. No distortion of lower symmetry was looked for, except any that an order of spins or orbitals brings, so the crystal may be unstable against one.", "The values with spin–orbit coupling rest on a further run, with no atom moved. All the others leave it out.", "The hull is built from a list of measured and predicted phases of these elements, in the same method. Most of those were relaxed by a learned potential and then loosely by DFT, which in a few left the potential's cell as it was.", "In our tests the cohesive energies of 22 transition metals missed by 0.4 eV per atom on average, and a compound carries its elements' errors in proportion.", "A label such as O1 counts that element's sites, in the structure's order.", "The formation energy is relative to double hcp La, hcp Cd, fcc Pt and O₂ molecules.", "Our list of phases has no other structure of this formula, so none was compared.", "The gap of an oxide of Zn, Cd, In or tetravalent Sn in r²SCAN is often half the real one.", "With spin–orbit coupling a gap in r²SCAN is usually too narrow, so it needn't be nearer the real one than the gap without."], "values": {"formation_energy_eV_per_atom": -2.371, "energy_above_hull_meV_per_atom": 0, "cohesive_energy_eV_per_atom": 5.54, "band_gap_eV": 2.08, "gap_is_direct": true, "least_direct_gap_eV": 2.08, "density_g_per_cm3": 8.26, "volume_Å3_per_atom": 13.69, "magnetic_order": "none", "formation_energy_with_spin_orbit_eV_per_atom": -2.381, "band_gap_with_spin_orbit_eV": 1.96, "least_direct_gap_with_spin_orbit_eV": 1.96, "dimensions_of_bonding": 3, "is_polar": false, "nearest_neighbours_Å": {"Pt–O": 2.03, "Cd–O": 2.25, "La–O": 2.39}, "neighbours": {"La": "8 O at 2.39 to 2.91 Å [1 more O at 3.41 Å]", "Cd": "6 O (2 at 2.25, 2 at 2.26 and 2 at 2.29 Å) [CdO₆ octahedron, angles 86 to 94°]", "Pt": "6 O (4 at 2.03 and 2 at 2.04 Å) [PtO₆ octahedron]", "O1": "1 Pt at 2.03 Å, 1 Cd at 2.25 Å and 2 La at 2.39 and 2.47 Å", "O2": "1 Pt at 2.03 Å, 1 Cd at 2.26 Å and 3 La (1 at 2.41, 1 at 2.71 and 1 at 2.85 Å)", "O3": "1 Pt at 2.04 Å, 1 Cd at 2.29 Å and 3 La (1 at 2.43, 1 at 2.65 and 1 at 2.91 Å)"}, "shortest_distances_of_other_pairs_Å": {"La–Cd": 3.3, "La–Pt": 3.31, "La–La": 3.97}, "lowest_mixture_of_other_formulas": [{"formula": "La5Pt2O12", "space_group": "C2/m", "share_of_atoms": 0.633, "formation_energy_eV_per_atom": -2.721, "structure_is_from": "Alexandria"}, {"formula": "CdO", "space_group": "Fm-3m", "share_of_atoms": 0.2, "formation_energy_eV_per_atom": -1.257, "structure_is_from": "the Materials Project"}, {"formula": "La2Pt2O5", "space_group": "P4_2/m", "share_of_atoms": 0.086, "formation_energy_eV_per_atom": -2.38, "structure_is_by_analogy": true}, {"formula": "La3Pt3O11", "space_group": "Pn-3", "share_of_atoms": 0.081, "formation_energy_eV_per_atom": -2.091, "structure_is_from": "the Materials Project"}], "energy_above_that_mixture_meV_per_atom": -23}, "structure": {"cell": {"a": 5.648, "b": 5.981, "c": 9.864, "beta": 124.74}, "sites": [["La", "4e", 0.2674, 0.0631, 0.7488], ["Cd", "2a", 0, 0, 0], ["Pt", "2d", 0.5, 0, 0.5], ["O", "4e", 0.1534, 0.0438, 0.2649], ["O", "4e", 0.258, 0.6833, 0.0522], ["O", "4e", 0.3868, 0.2144, 0.0626]], "relaxed_in": "r²SCAN", "before_relaxation": {"source": "a calculated one from the Alexandria database", "space_group": "P2_1/c", "cell": {"a": 5.686, "b": 6.06, "c": 9.949, "beta": 124.72}, "sites": [["La", "4e", 0.2688, 0.0656, 0.7481], ["Cd", "2a", 0, 0, 0], ["Pt", "2d", 0.5, 0, 0.5], ["O", "4e", 0.1464, 0.0512, 0.2661], ["O", "4e", 0.2575, 0.6808, 0.0545], ["O", "4e", 0.3956, 0.2139, 0.0681]]}}, "notes_on_the_results": {"notes": ["Through its 8 O, La shares faces with 1 Cd and 1 Pt, edges with 4 La, 2 Cd and 2 Pt, and corners with 6 La, 1 Cd and 1 Pt. Through its 6 O, Cd shares faces with 2 La, edges with 4 La, and corners with 2 La and 6 Pt. Through its 6 O, Pt shares faces with 2 La, edges with 4 La, and corners with 2 La and 6 Cd.", "The relaxed crystal is itself among the listed phases, one from Alexandria.", "No moments survive from a start with parallel spins.", "The band gap is direct, at the zone-boundary point k = (0.5, 0.5, −0.5). Here k is in the reciprocal axes of the conventional cell."]}, "run_times": {"relaxation_and_ground_state": ["The learned potential PET-MAD, first guess at the structure, which DFT may not use (20 atoms): 9 s on 4 vCPUs (Intel Xeon).", "r²SCAN single point, 2 runs (20 atoms): 28 s (24 k-points) and 44 s (36 k-points, spin-polarised) on 4 vCPUs (Intel Xeon).", "r²SCAN single point (20 atoms, 150 k-points): 7 s on 16 vCPUs (AMD EPYC).", "r²SCAN relaxation (20 atoms, 36 k-points, 5 steps): 11 s on 16 vCPUs (Intel Xeon).", "r²SCAN single point with band energies, 2 runs (20 atoms, 36 k-points): 18 s (bands at 30 k-points) and 30 s (bands at 97 k-points) on 16 vCPUs (Intel Xeon).", "r²SCAN single point with band energies (20 atoms, 36 k-points, bands at 17 k-points): 25 s on 4 vCPUs (Intel Xeon).", "r²SCAN+SOC single point with band energies, 2 runs (20 atoms, 24 k-points): 16 s (bands at 12 k-points) and 28 s (with a search for the band edges over many further k-points) on 16 vCPUs (Intel Xeon).", "Together these used 36 vCPU-minutes."]}}